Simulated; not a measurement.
{"formula": "C18H18N2S2", "space_group": "Cc", "property": "spin–orbit splittings at the band edges", "method": {"name": "r²SCAN with spin–orbit coupling", "program": "dft", "known_error": "In our tests on 11 semiconductors with no atom heavier than tellurium, r²SCAN's split-off energies were typically 5% under the measured ones (in Carrier and Wei, arXiv:cond-mat/0403409), while its gaps are usually too narrow, and its spin splittings have had only one test against measurement (Sakano et al., arXiv:1205.3005)."}, "notes": ["The bands, and so the gap, were made self-consistent with spin–orbit coupling, with no atom moved.", "Coordinates of k are in the reciprocal axes of the conventional cell.", "The remaining notes are on the crystal's structure and ground state.", "In a crystal of molecules, the gap in r²SCAN+rVV10 was typically 35 to 45% narrower than by G₀W₀ in our tests."], "values": {"r²SCAN_gap_without_the_coupling_eV": 3.03, "r²SCAN_gap_with_the_coupling_eV": 3.03, "valence_top_at": "near k = (0.04, 0.37, 0)", "conduction_bottom_at": "zone-boundary point k = (0.5, 0.5, 0)", "valence_spin_splitting_meV": 0, "conduction_spin_splitting_meV": 0, "conduction_spin_splitting_coefficient_α_eV_Å": "under 0.05"}, "structure": {"cell": {"a": 34.282, "b": 5.356, "c": 8.784, "beta": 102.61}, "sites": [["C", "4a", 0, 0.0199, 0], ["C", "4a", 0.0078, 0.3824, 0.1716], ["C", "4a", 0.0402, 0.0424, 0.9973], ["C", "4a", 0.0482, 0.4044, 0.1696], ["C", "4a", 0.064, 0.232, 0.0814], ["C", "4a", 0.1365, 0.2868, 0.4994], ["C", "4a", 0.1453, 0.0829, 0.4146], ["C", "4a", 0.167, 0.4447, 0.5741], ["C", "4a", 0.1847, 0.036, 0.4061], ["C", "4a", 0.2065, 0.4018, 0.5637], ["C", "4a", 0.2151, 0.194, 0.4807], ["C", "4a", 0.2388, 0.4217, 0.1402], ["C", "4a", 0.3132, 0.3874, 0.3531], ["C", "4a", 0.3696, 0.322, 0.5764], ["C", "4a", 0.4079, 0.42, 0.5369], ["C", "4a", 0.4437, 0.2706, 0.6113], ["C", "4a", 0.4458, 0.068, 0.7093], ["C", "4a", 0.4832, 0.3071, 0.587], ["H", "4a", 0.0532, 0.0875, 0.428], ["H", "4a", 0.0665, 0.4493, 0.7345], ["H", "4a", 0.0953, 0.2417, 0.0779], ["H", "4a", 0.106, 0.3237, 0.5077], ["H", "4a", 0.1216, 0.0394, 0.8551], ["H", "4a", 0.1604, 0.3965, 0.1411], ["H", "4a", 0.1917, 0.1238, 0.8409], ["H", "4a", 0.2269, 0.2687, 0.1977], ["H", "4a", 0.2459, 0.1552, 0.4754], ["H", "4a", 0.2549, 0.3451, 0.0566], ["H", "4a", 0.3253, 0.3979, 0.0499], ["H", "4a", 0.3659, 0.1242, 0.5469], ["H", "4a", 0.3704, 0.3429, 0.7008], ["H", "4a", 0.4044, 0.415, 0.4096], ["H", "4a", 0.4119, 0.3824, 0.0699], ["H", "4a", 0.4228, -0.0188, 0.7581], ["H", "4a", 0.482, 0.3724, 0.9352], ["H", "4a", 0.4935, 0.1715, 0.3154], ["N", "4a", 0.3344, 0.4531, 0.4931], ["N", "4a", 0.4843, 0.0228, 0.2457], ["S", "4a", 0.274, 0.4006, 0.7843], ["S", "4a", 0.3233, 0.1387, 0.2531]], "relaxed_in": "r²SCAN+rVV10", "starting_structure": "a measured one from the Crystallography Open Database"}, "ground_state": {"method": "r²SCAN+rVV10", "program": "dft", "energy_above_hull_meV_per_atom": 157, "magnetic_order": "none"}, "notes_on_the_results": {"notes": ["Without the coupling, neither edge is a threefold level that lies clear of the other bands, so no split-off energy is given.", "Spins at the valence edge: the band's two branches lie within 1 meV of each other. The edge lies 0.170 Å⁻¹ from the zone-boundary point k = (0.5, 0.5, 0), where time reversal makes them meet, and 5.0 meV higher than the band there. That is more than the splitting, so the edge has been moved by something else, and no linear coefficient describes it.", "Spins at the conduction edge: the band's two branches lie within 1 meV of each other. Near the zone-boundary point k = (0.5, 0.5, 0) they have no splitting that is linear in k, or one with a coefficient under 0.05 eV Å."]}, "run_times": {"this_property": ["r²SCAN single point, 2 runs (80 atoms): 9 s (15 k-points) and 21 s (60 k-points) on 16 vCPUs (AMD EPYC).", "r²SCAN single point with band energies, 3 runs (80 atoms, 15 k-points): from 29 s (bands at 30 k-points) to 78 s (bands at 33 k-points) on 16 vCPUs, summing to 2.4 min.", "r²SCAN+SOC single point with band energies (80 atoms, 15 k-points, with a search for the band edges over many further k-points): 1.9 min on 16 vCPUs (AMD EPYC).", "Together these used 76 vCPU-minutes."]}}